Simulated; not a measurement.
{"formula": "Ca2Cu2ZrS5", "space_group": "C2/m", "property": "lattice thermal conductivity", "of": {"temperature_K": 300}, "method": {"name": "the phonons' Boltzmann equation with three-phonon, four-phonon and isotope scattering, and wave-like tunnelling between branches, on forces from r²SCAN", "program": "The DFT code, phono3py 4.13 and FourPhonon 1.3, with our own scripts for the force constants", "known_error": "In our test of r²SCAN near 300 K on 7 crystals with such strongly damped phonons, it was typically a factor of 1.4 from the measured value, and mostly too low."}, "notes": ["The crystal is taken as perfectly ordered, and any mixing of its elements on one kind of site, as in a solid solution, would usually lower the conductivity, and greatly if their masses differ widely.", "The conductivity is a mean over directions, for the perfect lattice as it is at 0 K, whether or not that survives to this temperature.", "The force constants were fitted to the forces in 142 randomly displaced supercells, without the long-range forces of Born charges, for which the crystal's gap in r²SCAN is too narrow.", "The strongest bonds set the cubic forces' share, which says little of a loosely held atom.", "The carriers' medians are weighted by the heat that each mode carries, and that of the free path needn't be the product of the other two. These medians follow whichever modes still carry the heat, so more scattering can raise them.", "The carriers' speed along a direction is only its part that way, and the figures that name no direction are of the mean.", "Branches are counted from the lowest at each wavevector.", "The phonons' mesh has 1,050 wavevectors, and a listed mode's share of the heat is that of all its equivalent wavevectors together. The modes nearest Γ also stand for the longer waves that the mesh misses, so their shares, and those of the lowest frequencies, depend on the mesh.", "Tunnelling between branches is in the conductivity, and is left out of the shares of the heat and of the medians.", "An element's sites are numbered in the order in which the structure lists them.", "Wavevectors q are in the reciprocal axes of the conventional cell.", "The remaining notes are on the crystal's structure and ground state.", "r²SCAN puts Cu's and Ag's filled d levels too high, so such a compound's gap is typically 0.6 to 1.1 eV too narrow, and can close."], "caution": "Some of these results are doubtful; see the notes after them.", "values": {"conductivity_W_per_m_K": 1.6, "conductivity_by_axis_W_per_m_K": {"a": 1.3, "b": 2.7, "c": 1.2}, "principal_conductivities_W_per_m_K": [0.87, 1.4, 2.7], "isotopically_pure_conductivity_W_per_m_K": 1.6, "conductivity_in_100_nm_grains_W_per_m_K": 1.4, "conductivity_by_axis_within_one_100_nm_grain_W_per_m_K": {"a": 0.99, "b": 2.3, "c": 0.89}, "frequency_below_which_heat_is_carried_in_100_nm_grains_cm-1": {"50%": 61, "90%": 178}, "percent_of_heat_by_the_lowest_three_branches_in_100_nm_grains": 59, "lattice_thermal_diffusivity_mm2_per_s": 0.83, "isochoric_heat_capacity_MJ_per_m3_K": 1.97, "heat_carriers": {"median_free_path_nm": 11, "median_speed_km_per_s": 2.6, "median_lifetime_ps": 4.2, "percent_of_heat_capacity_that_carries_half_the_heat": 0.87}, "heat_carriers_along_the_best_direction": {"median_speed_km_per_s": 2.1, "median_lifetime_ps": 2.6, "percent_of_heat_capacity_that_carries_half_the_heat": 1.5}, "heat_carriers_along_the_worst_direction": {"median_speed_km_per_s": 1.6, "median_lifetime_ps": 6.7, "percent_of_heat_capacity_that_carries_half_the_heat": 0.21}, "frequency_below_which_heat_is_carried_cm-1": {"50%": 49, "90%": 161}, "percent_of_heat_by_frequency_cm-1": {"0 to 50": 51, "50 to 75": 16, "75 to 100": 14, "100 to 125": 5, "125 to 150": 3, "150 to 175": 3, "175 to 200": 1, "200 to 225": 2, "over 225": 5}, "percent_of_heat_by_branch": {"1": 16, "2": 28, "3": 23, "4": 3, "5": 3, "6": 3, "7 to 30": 24}, "modes_that_carry_the_most_heat": [{"branch": 3, "at": "q = (1/5, 0, −1/7)", "equivalent_wavevectors": 2, "frequency_cm-1": 33, "speed_km_per_s": 5.2, "lifetime_ps": 29, "percent_of_heat": 4.2}, {"branch": 3, "at": "q = (0, 0, 1/7)", "equivalent_wavevectors": 2, "frequency_cm-1": 28, "speed_km_per_s": 4.9, "lifetime_ps": 21, "percent_of_heat": 2.6}, {"branch": 2, "at": "q = (1/5, 1/15, 0)", "equivalent_wavevectors": 4, "frequency_cm-1": 26, "speed_km_per_s": 3.1, "lifetime_ps": 28, "percent_of_heat": 2.6}, {"branch": 2, "at": "q = (1/5, 1/15, −1/7)", "equivalent_wavevectors": 4, "frequency_cm-1": 28, "speed_km_per_s": 3.1, "lifetime_ps": 26, "percent_of_heat": 2.4}, {"branch": 3, "at": "q = (0, 1/15, 0)", "equivalent_wavevectors": 2, "frequency_cm-1": 37, "speed_km_per_s": 6.0, "lifetime_ps": 11, "percent_of_heat": 2.4}, {"branch": 3, "at": "q = (0, 1/15, 1/7)", "equivalent_wavevectors": 4, "frequency_cm-1": 43, "speed_km_per_s": 5.2, "lifetime_ps": 8.8, "percent_of_heat": 2.3}, {"branch": 3, "at": "q = (1/5, 0, 0)", "equivalent_wavevectors": 2, "frequency_cm-1": 29, "speed_km_per_s": 5.0, "lifetime_ps": 17, "percent_of_heat": 2.2}, {"branch": 3, "at": "q = (1/5, 1/15, −1/7)", "equivalent_wavevectors": 4, "frequency_cm-1": 46, "speed_km_per_s": 5.2, "lifetime_ps": 6.5, "percent_of_heat": 1.7}], "heat_capacity_weighted_anharmonic_linewidth_percent_of_frequency": 4.7, "cubic_forces_at_classical_thermal_displacements_percent_of_harmonic": 22, "four_phonon_percent_of_heat_carrying_phonons_scattering": 13, "tunnelling_percent_of_conductivity": 16}, "structure": {"cell": {"a": 12.559, "b": 3.772, "c": 9.126, "beta": 116.22}, "sites": [["Ca", "4i", 0.1669, 0, 0.7043], ["Cu", "4i", 0.4376, 0, 0.7042], ["Zr", "2a", 0, 0, 0], ["S", "2d", 0, 0.5, 0.5], ["S", "4i", 0.1658, 0, 0.2961], ["S", "4i", 0.3827, 0, 0.0649]], "relaxed_in": "r²SCAN", "starting_structure": "a guess, made by putting other elements into a structure that a learned potential had relaxed, and scaling its cell"}, "ground_state": {"method": "r²SCAN", "program": "dft", "energy_above_hull_meV_per_atom": 11, "magnetic_order": "none"}, "notes_on_the_results": {"notes": ["The direction of the lowest principal value lies 24° from the normal to a and b.", "The conductivity would be 15% higher without four-phonon scattering, and 3% lower in the relaxation-time approximation.", "Our own correction for the longest sound waves, which phono3py's mesh samples poorly, gives 11% of the conductivity.", "The grains' walls are taken to scatter every phonon. The conductivity in grains includes 0.26 W/(m K) of tunnelling, which was calculated again with the walls' scattering added to the modes' widths. The values by axis within one grain include tunnelling.", "Tunnelling isn't calculated again for the mean values without four-phonon scattering and with one isotope of each element, but is held at 0.26 W/(m K).", "By the fitted force constants, the lowest optical mode at Γ is 65 cm⁻¹, moving the atoms mostly along b, with 57% of its kinetic energy on Zr, 26% on Cu and 13% on S; and the lowest mode of the waves that double the cell, at q = (0, 0, 1/2), is 35 cm⁻¹, with 40% of its kinetic energy on S (17% on S2 and 16% on S1), 31% on Cu and 29% on Ca. Under 40 cm⁻¹ the fit can be off by tens of cm⁻¹, and can hide a weak instability. A mode can be low because its atoms are heavy, so these shares needn't show which atom is held most loosely.", "At 300 K its phonons are strongly damped. Heat then also shifts their frequencies, which is left out, and can change the value by a third or more.", "A separate calculation of its harmonic spectrum, by frozen waves, found no imaginary mode at its own wavevectors."]}, "run_times": {"this_property": ["Drawing of randomly displaced supercells: 1 s on 4 vCPUs (AMD EPYC).", "r²SCAN single point, 146 runs: from 12 s (30 atoms, 3×3×3 k-mesh) to 54 s (50 atoms, 48 k-points) on 16 vCPUs (AMD EPYC), summing to 53 min.", "phono3py and FourPhonon, phonon Boltzmann transport with three-phonon scattering and randomly sampled four-phonon processes, after a fit of force constants to given forces (10 atoms, 1,050 three-phonon q-points): 5.8 min on 16 vCPUs (AMD EPYC).", "Together these used 16 vCPU-hours."]}}